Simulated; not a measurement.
{"reaction": "GaH2(vinyl) → GaH + C2H4", "what": "Reductive elimination of H–vinyl from dihydrido(vinyl)gallium, in the gas", "ligands": {"vinyl": "vinyl"}, "about": "Each species is calculated as one uncharged molecule in vacuum, in its lowest form found, whatever its form in a real solid, liquid or vapour. Molecules are chosen to fill series, and some have never been made.", "series": ["Reductive elimination of H–vinyl from MH2(vinyl), in the gas", "Reductive elimination of H–X from GaH2X, in the gas"], "method": {"program": "The DFT code, in Gaussian basis sets, with all electrons and scalar relativity (X2C).", "structures": "Shapes, conformers and spins were searched with the learned potential OrbMol-v2. The lowest few of each spin were then relaxed in PBE0-D3(BJ), which also gave the harmonic vibrations. That used x2c-TZVPPall on C and H, and the energies' basis on other atoms.", "energies": "Single points on those structures, each with a search for lower electronic states, in x2c-TZVPPall (quadruple zeta from K on) with added diffuse functions, and with no counterpoise correction. Open shells are unrestricted, and so is a singlet where that lowers it. Each species has the spin that is lowest in ωB97M-V, which is the main method. ωB97M(2) is a double hybrid.", "CCSD(T)": "On restricted Hartree–Fock orbitals, in x2c-TZVPPall, plus MP2's change on going to x2c-QZVPPall with added diffuse functions. Hf to Hg instead have cc-pwCVTZ-PP and cc-pwCVQZ-PP, with core potentials. The valence is correlated, with any shells just under it, and the rest is frozen. It isn't extrapolated to a complete basis.", "thermal_terms": "An ideal gas at 1 bar, of rigid rotors with PBE0-D3(BJ)'s unscaled harmonic vibrations. The entropy of modes under about 100 cm⁻¹ is damped by Grimme's formula. Only one conformer counts, so entropies and free energies of floppy molecules are rough. All the methods share these terms, and the spin–orbit shift.", "charges_and_bond_orders": "Intrinsic charges and spin populations come from the DFT code's own form of intrinsic atomic orbitals, and bond orders are Wiberg–Mayer indices in similar orbitals.", "spin_orbit_coupling": "Only degenerate radicals' first-order lowering is counted, from their PBE0 orbitals, or for a free atom from the DFT code's built-in PBE atom."}, "check_against_measurements": "This reaction counts as unchecked, as the check had too few cases like it. On 16 measured enthalpies of reductive elimination (of H2, CH4, SiH4 or a halogen, mostly from groups 13 and 14), ωB97M-V is off by a mean of 11 kJ/mol (3.7%), and passes the marks that were set beforehand.", "check_of_the_search": "Of 139 random reactions that were searched again, with 2.5 times the effort and other random starts, 0 of 263 species and 2 of 32 saddles came out over 4 kJ/mol lower. The largest fall in a barrier was 41 kJ/mol (13%). The reaction enthalpies moved by a mean of 0.1 kJ/mol (0.04%). That leaves out 1 whose repeat hadn't ended.", "products_less_reactants": {"enthalpy_at_298_K_kJ_per_mol": {"ωB97M-V": 55.4, "PBE0-D3(BJ)": 64.1, "r²SCAN-D4": 75.2, "ωB97M(2)": 63.1, "CCSD(T)": 55.5}, "agreement": "The 5 values agree on its sign. They span 20 kJ/mol, or 36% of ωB97M-V's.", "its_parts_kJ_per_mol": {"ωB97M-V electronic energy": 52.7, "spin–orbit shift": 0.0, "PBE0-D3(BJ) zero-point energy": -0.8, "heating to 298 K": 3.5}, "PBE0-D3(BJ)_entropy_at_298_K_J_per_mol_K": 122, "ωB97M-V_Gibbs_energy_at_1_bar_kJ_per_mol": {"298 K": 19, "500 K": -5, "700 K": -28}, "D3(BJ)_dispersion's_part_of_PBE0's_value_kJ_per_mol": 4.7}, "barrier": {"path": "One step, in the reactant's spin, in which a hydrogen moves from the centre to the ligand, which leaves. No other mechanism was searched, and one may be faster.", "search": "It's the lowest found in 24 tries with the learned potential OrbMol-v2, refined in PBE0-D3(BJ). It was followed downhill to both sides in PBE0-D3(BJ) too.", "check_against_measurements": "This reaction counts as unchecked, as the check had too few cases like it. A check on 9 measured activation energies (of β-hydride elimination from alkyls of B, Al and Ga, and of the decay of SiH4, Si2H6 and GeH4) missed its marks, as only 5 gave a saddle in PBE0. With ωB97M-V added for such saddles, 9 of the same cases give one, and ωB97M-V is off by a mean of 10 kJ/mol (6.3%), and most on Si2H6, whose saddle lies under its products. Its changes between like molecules are 83% off, and too few are clear for a verdict.", "from_the_separate_reactants_to_the_saddle_without_tunnelling": {"enthalpy_at_298_K_kJ_per_mol": {"ωB97M-V": 260.0, "PBE0-D3(BJ)": 245.4, "r²SCAN-D4": 235.0, "ωB97M(2)": 264.5, "CCSD(T)": 253.3}, "agreement": "The 5 values agree on its sign. They span 29 kJ/mol, or 11% of ωB97M-V's.", "its_parts_kJ_per_mol": {"ωB97M-V electronic energy": 266.7, "spin–orbit shift": 0.0, "PBE0-D3(BJ) zero-point energy": -6.5, "heating to 298 K": -0.2}, "PBE0-D3(BJ)_entropy_at_298_K_J_per_mol_K": 7, "ωB97M-V_Gibbs_energy_at_1_bar_kJ_per_mol": {"298 K": 258, "500 K": 257, "700 K": 257}, "D3(BJ)_dispersion's_part_of_PBE0's_value_kJ_per_mol": -0.6}, "saddle_in_PBE0-D3(BJ)": {"imaginary_wavenumber_cm⁻¹": 1256, "breaking": [{"bond": "Ga–H", "length_Å": 1.56, "order": 0.73}, {"bond": "Ga–C", "length_Å": 2.183, "order": 0.78}], "forming": [{"bond": "C–H", "length_Å": 1.689, "order": 0.21}], "moving_hydrogen's_intrinsic_charge_e": 0.06, "centre's_intrinsic_charge_e": 0.25, "atoms_Å": "Ga 0.000 0.000 0.000; H 0.384 -0.061 1.511; H -0.219 -0.887 -1.249; C 2.553 -0.425 0.997; C 1.495 -1.230 1.009; H 2.419 0.661 0.925; H 3.585 -0.765 1.023; H 1.587 -2.303 1.160"}}, "rates": {"method": "Transition-state theory for this one path, with no tunnelling or recrossing. It's capped where the step or its reverse would outrun the collisions of hard spheres 5 Å across. It's the forward rate alone, in the high-pressure limit, so a small molecule at a reactor's pressure can be far slower, and a surface far faster. The rates aren't checked against measurements, and an error of 10 kJ/mol changes one 8-fold at 300 °C. The methods share their entropies, whose error can be tenfold too, and isn't in the spread.", "200 °C": {"log10_of_the_rate_per_s": {"ωB97M-V": -15.4, "PBE0-D3(BJ)": -13.8, "r²SCAN-D4": -12.7, "ωB97M(2)": -15.9, "CCSD(T)": -14.7}, "spread_across_methods_in_powers_of_ten": 3.3, "in_ωB97M-V": {"set_by": "the saddle", "ΔH_kJ_per_mol": 259, "log10_of_the_prefactor_of_exp(−ΔH/RT)_per_s": 13.2}}, "300 °C": {"log10_of_the_rate_per_s": {"ωB97M-V": -10.4, "PBE0-D3(BJ)": -9.0, "r²SCAN-D4": -8.1, "ωB97M(2)": -10.8, "CCSD(T)": -9.8}, "spread_across_methods_in_powers_of_ten": 2.7, "in_ωB97M-V": {"set_by": "the saddle", "ΔH_kJ_per_mol": 259, "log10_of_the_prefactor_of_exp(−ΔH/RT)_per_s": 13.2}}, "400 °C": {"log10_of_the_rate_per_s": {"ωB97M-V": -6.8, "PBE0-D3(BJ)": -5.7, "r²SCAN-D4": -4.9, "ωB97M(2)": -7.2, "CCSD(T)": -6.3}, "spread_across_methods_in_powers_of_ten": 2.3, "in_ωB97M-V": {"set_by": "the saddle", "ΔH_kJ_per_mol": 258, "log10_of_the_prefactor_of_exp(−ΔH/RT)_per_s": 13.2}}}, "species": [{"species": "GaH2(vinyl)", "name": "dihydrido(vinyl)gallium", "formula": "C2H5Ga", "spin": "singlet", "starts_relaxed": {"by the learned potential": 32, "by DFT, until clearly higher": 3}, "in_PBE0-D3(BJ)": {"bonds_to_the_centre": [{"ligand": "H", "count": 2, "distances_Å": {"Ga–H": 1.554}, "bond_order": 0.94, "relaxed_force_constant_N_per_m": 227, "ligand's_intrinsic_charge_e": -0.16}, {"ligand": "vinyl", "count": 1, "distances_Å": {"Ga–C": 1.938}, "bond_order": 0.92, "relaxed_force_constant_N_per_m": 255, "ligand's_intrinsic_charge_e": -0.26}], "angles_degrees": {"C–Ga–H": [117, 122], "H–Ga–H": [121]}, "centre's_charge_e": {"intrinsic": 0.58, "Bader": 1.23}, "dipole_moment_D": 0.81, "highest_filled_level_eV": -8.04, "orbital_gap_eV": 6.29, "zero_point_energy_kJ_per_mol": 144.4, "entropy_at_298_K_J_per_mol_K": 297, "strongest_harmonic_infrared_bands_[cm⁻¹,km/mol]": [[479, 59], [636, 130], [759, 138], [1971, 167], [1982, 208]], "atoms_Å": "Ga 0.000 0.000 0.000; H -1.342 -0.563 0.545; H 0.061 0.810 -1.328; C 2.811 0.230 0.436; C 1.678 -0.267 0.932; H 2.829 0.792 -0.495; H 3.773 0.102 0.927; H 1.733 -0.819 1.867"}}, {"species": "GaH", "name": "gallium monohydride", "formula": "HGa", "spin": "singlet", "spins_tried": ["singlet", "triplet"], "starts_relaxed": {"by the learned potential": 14, "by DFT, until clearly higher": 2}, "in_PBE0-D3(BJ)": {"bonds_to_the_centre": [{"ligand": "H", "count": 1, "distances_Å": {"Ga–H": 1.674}, "bond_order": 0.96, "relaxed_force_constant_N_per_m": 145, "ligand's_intrinsic_charge_e": -0.2}], "centre's_charge_e": {"intrinsic": 0.2, "Bader": 0.51}, "dipole_moment_D": 0.47, "highest_filled_level_eV": -5.97, "orbital_gap_eV": 4.27, "zero_point_energy_kJ_per_mol": 9.4, "entropy_at_298_K_J_per_mol_K": 200, "strongest_harmonic_infrared_bands_[cm⁻¹,km/mol]": [[1572, 852]], "atoms_Å": "Ga 0.000 0.000 0.000; H -1.279 0.527 0.943"}}, {"species": "C2H4", "name": "ethylene", "formula": "C2H4", "smiles": "C=C", "spin": "singlet"}], "run_times": ["search over shapes, conformers and spins, with the learned potential OrbMol-v2, 3 runs (2 to 8 atoms): 13 to 68 s each on 4 vCPUs (AMD EPYC, Intel Xeon).", "PBE0-D3(BJ) relaxations and vibrations, in the DFT code, 3 runs (2 to 8 atoms): 10 to 208 s each on 4 vCPUs (AMD EPYC).", "single points in four functionals, with PBE0's charges and bond orders, in the DFT code, 4 runs (2 to 8 atoms): 17 to 78 s each on 4 vCPUs (AMD EPYC).", "CCSD(T) in a triple-zeta basis, and MP2 in a quadruple-zeta one, in the DFT code, 2 runs (8 atoms): 19 to 26 s each on 8 vCPUs (AMD EPYC).", "CCSD(T) in a triple-zeta basis, and MP2 in a quadruple-zeta one, in the DFT code, 2 runs (2 to 6 atoms): 5 s each on 4 vCPUs (AMD EPYC).", "search for the saddle point, with the learned potential OrbMol-v2 (8 atoms): 139 s on 4 vCPUs (AMD EPYC).", "PBE0-D3(BJ) saddle search and vibrations, in the DFT code (8 atoms): 191 s on 4 vCPUs (AMD EPYC)."]}